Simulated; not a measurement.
{"material": "amorphous Hf₈₂Lu₁₈ oxynitride with 50% N", "nominal_atomic_percent": {"Hf": 32.44, "Lu": 7.12, "N": 30.22, "O": 30.22}, "how_its_cells_were_made": "The learned potential PET-MAD-S 1.6 cooled 6 melts of about 98 atoms (starting temperature 4400 to 4500 K) at 96 to 99 K/ps, with its pressure corrected to DFT's, to 45% of their starting temperature, and then to 300 K in a few ps. VASP, in r²SCAN+rVV10 without spin, then relaxed each glass's atoms and volume at 0 K. Springs kept the hot anions from pairing. So fast a quench leaves more disorder than a real glass has, and the composition may really crystallise or unmix.", "cell": "Number 5 of 6. One cell's values scatter about the glass's.", "atoms_in_the_cell": {"Hf": 31, "Lu": 7, "N": 29, "O": 29}, "structure": {"method": "A learned potential's quench, last relaxed in r²SCAN+rVV10 by our DFT code.", "cubic_cell_side_angstrom": 10.803, "positions_angstrom": {"Hf": [[2.38, 3.91, 0.76], [5.65, 0.65, 4.19], [7.77, 1.06, 1.04], [9.94, 3.99, 1.16], [1.25, 1.49, 9.09], [3.95, 0.48, 7.5], [1.29, 1.76, 5.77], [4.54, 6.32, 0.93], [4.42, 3.84, 3.5], [7.02, 4.25, 1.13], [3.29, 9.25, 4.53], [1.18, 9.58, 7.45], [7.22, 7.82, 10.61], [1.84, 7.48, 2.19], [9.42, 7.21, 1.87], [5.14, 6.87, 4.12], [9.93, 9.83, 10.8], [9.43, 2.08, 3.99], [9.27, 7.89, 8.23], [6.06, 7.75, 7.09], [3.25, 6.38, 6.7], [0.01, 9.83, 3.17], [4.51, 1.59, 0.18], [1.37, 4.62, 3.97], [7.75, 9.46, 3.34], [3.5, 8.95, 9.68], [10.74, 7.34, 4.98], [9.22, 2.55, 9.01], [9.13, 10.54, 6.45], [10.5, 4.66, 6.9], [5.13, 9.44, 1.88]], "Lu": [[6.99, 2.54, 6.38], [1.41, 6.28, 9.46], [6.95, 5.02, 8.76], [2.3, 1.47, 2.77], [6.78, 10.63, 8.62], [3.83, 3.87, 8.52], [7.96, 5.37, 4.21]], "N": [[0.13, 3.39, 5.22], [0.23, 0.64, 7.16], [9.27, 7.68, 10.68], [2.77, 2.5, 10.12], [0.55, 0.86, 4.02], [6.49, 0.2, 2.33], [3.95, 7.9, 2.7], [3.84, 2.75, 1.84], [6.38, 2.39, 0.34], [6.26, 5.73, 10.8], [1.48, 8.56, 4.0], [7.19, 8.07, 1.96], [7.4, 7.12, 8.62], [0.37, 6.19, 2.95], [4.91, 6.04, 7.76], [9.43, 8.35, 3.71], [7.77, 9.26, 7.19], [8.6, 3.89, 10.39], [5.78, 5.25, 2.77], [8.67, 5.31, 2.07], [10.34, 1.14, 10.21], [4.23, 7.92, 5.76], [8.82, 2.5, 2.13], [2.44, 10.54, 8.92], [10.39, 8.71, 6.46], [8.25, 0.5, 4.74], [0.52, 8.93, 1.42], [3.88, 0.06, 3.39], [7.77, 10.07, 10.43]], "O": [[9.2, 10.47, 2.0], [0.7, 4.88, 0.09], [2.66, 2.89, 4.35], [10.69, 9.19, 9.04], [0.94, 3.3, 2.24], [3.99, 10.43, 0.5], [1.27, 5.86, 5.64], [10.47, 6.27, 8.19], [2.63, 7.5, 0.16], [5.8, 3.47, 7.78], [4.97, 9.3, 8.26], [9.43, 5.93, 5.63], [3.82, 5.38, 4.83], [5.03, 1.13, 9.03], [0.2, 3.17, 8.31], [2.92, 5.36, 2.25], [2.39, 7.87, 8.15], [8.17, 3.43, 4.82], [8.17, 1.23, 7.74], [2.14, 5.02, 7.9], [8.61, 3.95, 7.51], [5.88, 9.25, 4.16], [2.62, 10.41, 6.1], [3.52, 5.13, 10.39], [6.74, 6.76, 5.34], [2.8, 2.13, 7.28], [5.58, 0.64, 6.3], [5.11, 8.2, 0.12], [5.64, 2.64, 4.48]]}}, "density": {"method": "The volume that VASP's r²SCAN+rVV10 gave after the learned potential's quench.", "known_error": "It was 4% from the measured density (root mean square) in 45 oxide glasses and dense films.", "g_per_cm3": 10.0}, "thermal_conductivity": {"method": "Calculated by the harmonic theory of Allen and Feldman, in r²SCAN+rVV10 without spin, by our plane-wave PAW DFT code. That relaxed the cell's atoms again at its volume, to 0.003 eV/Å, and found its force constants by perturbation theory, at 500 eV and Γ. They were interpolated to 4×4×4 wavevectors, with the long-ranged forces of the Born charges. A mode's diffusivity sums its couplings to the others by the heat flux, and we gave that sum's delta function a Gaussian's standard deviation of 1.1 meV, which is four spacings of the lower half of the modes. The modes have Bose–Einstein statistics, and the structure is frozen at every temperature. Anharmonicity, the long free paths of sound waves, any electrons' heat and a film's interfaces are left out.", "known_error": "It usually reads low, and it failed its check on films. For about 55 bulk oxide glasses at room temperature, it gave a median 0.8 of the measured value, and 0.65 to 1.1 for eight in ten. About a quarter of those were measured as diffusivities, which we multiplied by our own heat capacities. For 19 oxide and nitride films the median was 0.8 too, but that range was 0.5 to 1.6, and it predicted the changes between one laboratory's films no better than assuming none. In–Zn and In–Ga–Zn oxides read 0.45 to 0.75, and no oxide of Hf or Zr could be checked. Other temperatures are nearly unchecked, and the cold values can be much lower still, as Si₃N₄'s was at 100 K.", "at_300_k_w_per_m_k": 0.78, "along_x_y_and_z_at_300_k_w_per_m_k": [0.779, 0.79, 0.773], "by_temperature_w_per_m_k": {"100 K": 0.413, "150 K": 0.547, "200 K": 0.65, "250 K": 0.726, "300 K": 0.78, "400 K": 0.849, "500 K": 0.886, "600 K": 0.909}}, "dielectric_response": {"method": "Perturbation theory in r²SCAN+rVV10 by our DFT code, on a shifted 2×2×2 mesh, with the ions' part from the harmonic modes at Γ. One soft mode can dominate that part in a cell.", "known_error": "These weren't themselves checked against measurements. In 356 oxide cells both constants were a median 2% above those of a method in VASP, whose static constant erred by about 25% against measured oxides. That one was 1.6 to 1.8 times too high for five of nine films with much La or Zr, and only 0.4 to 0.6 of the four highest measured constants, those of Nb₂O₅, SrTa₂O₆, LaLuO₃ and a bismuth borate.", "electronic_dielectric_constant": 5.96, "static_dielectric_constant": 28.3, "mean_born_charges_e": {"Hf": 4.83, "Lu": 3.87, "N": -3.34, "O": -2.76}}, "run_times": ["r²SCAN+rVV10 relaxation, perturbation theory with a field and Allen–Feldman sums in our DFT code (96 atoms): 926 s on 16 vCPUs (AMD EPYC)."]}